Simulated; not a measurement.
{"formula": "KAs4O6I", "space_group": "P6/mmm", "property": "point defect", "of": {"defect": "O vacancy"}, "method": {"name": "r²SCAN+rVV10 supercell at one k-point, searched from several starting structures in PBEsol, corrected for its size, and set against HSE06's band edges", "program": "VASP 6.6.1, with our DFT code for the band edges and the permittivity, and pydefect 0.10.1 for the correction", "known_error": "Seven anion vacancies' levels were 0.6 eV from measured ones on average; formation energies were 0.5 eV off for Schottky and Frenkel pairs, nearly all in halides, and a like calculation of neutral oxygen vacancies was 0.8 eV off."}, "notes": ["Charges from +2 to −4 were calculated, in a supercell of 48 atoms whose images lie 10.4 Å apart. There, at one mean-value k-point, away from Γ, VASP relaxed 20 defect structures with PBEsol, and then, with r²SCAN+rVV10, the best at each charge that the defect held. A relaxation stops, often at its first step in the second functional, once it is predicted to gain under 4 meV more in the first or 8 meV in the second, and that gain is counted. One that runs out of steps may have up to 50 meV left. The size correction (after Kumagai and Oba) uses a static permittivity of 7.1 to 11.7 by axis.", "Only the nearest neighbours are listed, so longer bonds may be left out.", "The remaining notes are on the crystal's structure and ground state.", "The gap in r²SCAN+rVV10 is typically 20 to 30% too narrow, by our tests."], "caution": "Some of these results are doubtful; see the notes after them.", "values": {"stable_charges": null, "transition_levels": null, "formation_energy_with_fermi_level_at_valence_band_top_eV": null, "formation_energy_with_fermi_level_in_mid_gap_eV": null}, "structure": {"cell": {"a": 5.276, "c": 9.009}, "sites": [["K", "1a", 0, 0, 0], ["As", "4h", "1/3", "2/3", 0.2837], ["O", "6i", 0.5, 0, 0.1755], ["I", "1b", 0, 0, 0.5]], "relaxed_in": "r²SCAN+rVV10", "starting_structure": "a measured one from the Crystallography Open Database"}, "ground_state": {"method": "r²SCAN+rVV10", "program": "our DFT code", "energy_above_hull_meV_per_atom": 0, "magnetic_order": "none"}, "notes_on_the_results": {"notes": ["The band edges are HSE06's, by our DFT code, 3.6 eV apart. Aligned by the mean electrostatic potential, HSE06's valence-band top lies 0.33 eV below r²SCAN+rVV10's, and its conduction-band bottom 0.32 eV above r²SCAN+rVV10's, whose gap is 2.98 eV with the supercell's settings. These values leave out spin–orbit coupling, which narrows the ground state's gap by 0.06 eV. Unless it is said below, a deep level stays put while those edges move, so its depth changes by that edge's shift.", "The defect's levels aren't settled, since at a charge of −4 the whole cell rearranged. Started from the same rearrangement, the perfect supercell gains nothing that matters in PBEsol, so the rearrangement is the defect's own, and reaches too far for this cell.", "The study goes on without counting those runs of the defect, so none of the numbers below is settled. That leaves no calculated state at a charge of −4, though one there may be stable. It may lie far lower, so any formation energy below may be far too high, and any charge beyond those that were calculated is a guess. As the Fermi level rises through the gap, the defect's charge goes from +2 to +1, then 0, then −2, then −3. (+2/+1) lies 0.31 eV above the valence-band top and 3.32 eV below the conduction-band bottom. (+1/0) lies 0.57 eV above the valence-band top and 3.06 eV below the conduction-band bottom. (0/−2) lies 2.88 eV above the valence-band top and 0.76 eV below the conduction-band bottom. It takes more than one electron at once, but there the charge −1 lies 0.09 eV higher, so near that a negative U isn't shown. (−2/−3) lies 3.62 eV above the valence-band top and 0.01 eV below the conduction-band bottom.", "At a charge of +2, its 2 nearest As (at first 1.81 Å away) move about 0.4 Å outwards. At a charge of +1, with one unpaired electron and 57% of the atoms' spin on two As, its 2 nearest As (at first 1.81 Å away) move about 0.05 Å outwards. At a charge of 0, its 2 nearest As (at first 1.81 Å away) move about 0.05 Å inwards. At a charge of −2, one O atom nearby moves 1.2 Å away from the site, and then has 1 As at 1.66 Å, while 2 other O atoms move 0.7 to 0.9 Å towards the site. At a charge of −3, with one unpaired electron and 60% of the atoms' spin on one As, one O atom nearby moves 1.3 Å away from the site, and then has 1 As at 1.65 Å, while 2 other O atoms move 0.7 to 0.8 Å towards the site.", "Formation energy, not settled: 1.37 eV with the Fermi level in mid-gap (0.49 eV at the valence-band top and −0.15 eV at the conduction-band bottom), under the conditions of growth that favour the defect most, with a chemical potential, counted from the element at 0 K, of −2.24 eV for O, in equilibrium with elemental As and solid KI from the Materials Project. Under the conditions that favour it least, it costs 0.53 eV more. Where the energy is below zero, the defect would form until it had moved the Fermi level.", "At a charge of −2 the defect can capture a hole from the valence-band top, which frees 2.79 eV. Its luminescence isn't settled, since its levels aren't, so these numbers are only for information. The atoms then move, by 8.3 amu^½ Å in mass-weighted distance, and give 1.14 eV to phonons, so the emission peaks at 1.65 eV. Of that relaxation, 0.33 eV is the correction for the cell's size, mostly for the ions' polarisation beyond it. The motion and its forces are only those within the cell. By the forces that set off that motion, the phonons' mean energy is 32 meV, and so the Huang–Rhys factor is 36. That makes the band 0.45 eV wide at half its height in the cold, and 0.61 eV at 300 K. The two states' parabolas cross 0.60 eV up, which is the classical barrier to capture without light. Any error in HSE06's gap passes into these energies. This capture is at the level (−1/−2), 2.79 eV above the valence-band top and 0.84 eV below the conduction-band bottom. That isn't among the levels above, since the state at a charge of −1 misses being stable by 0.09 eV where it comes nearest. In that state, with one unpaired electron and 68% of the atoms' spin on two As, its 2 nearest As (at first 1.81 Å away) move by up to 0.2 Å inwards.", "At a charge of −4 at least one starting structure didn't settle, or rearranged the whole cell, and is left out. That near the conduction-band bottom, and at so high a charge, (−2/−3) may not lie in the gap at all, given the error of the correction for the cell's size. At a charge of −3 the defect has more electrons than its kind usually holds. The extra electrons may be trapped on the host's atoms beside it, and no run shows whether they would be lower if trapped far away.", "These further numbers aren't settled. A state at a charge of −4 isn't counted, since the whole cell rearranged. If it is counted, then by r²SCAN+rVV10's own states, at +2, +1, 0, −1, −2, −3 and −4, (−2/−4) lies 0.25 eV below the conduction-band bottom."]}, "run_times": {"this_property": ["Our DFT code, r²SCAN single point, 2 runs (12 atoms): 7 s (75 k-points) and 7 s (196 k-points) on 4 vCPUs (AMD EPYC).", "Our DFT code, r²SCAN single point with band energies, 3 runs (12 atoms, 75 k-points): from 7 s (bands at 9 k-points) to 13 s (bands at 49 k-points) on 4 vCPUs (AMD EPYC), summing to 28 s.", "Our DFT code, HSE06 single point with band energies (12 atoms, 32 k-points, bands at 2 k-points): 33 s on 16 vCPUs (AMD EPYC).", "Our DFT code, r²SCAN single point with band energies (12 atoms, 144 k-points, bands at 4 k-points): 10 s on 4 vCPUs (AMD EPYC).", "Our DFT code, r²SCAN DFPT Γ-point phonons, permittivity and Born charges with their ground state (12 atoms, 75 k-points, further k-points of its own for the field's response): 26 s on 16 vCPUs (AMD EPYC).", "pydefect, finite-size charge corrections, 26 runs: 2 to 3 s each on 4 vCPUs, summing to 54 s.", "Its runs, timed or not, include those on the perfect crystal, and any on an element, but not those behind its hull of competing phases."]}}